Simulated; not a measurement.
{"formula": "KGaH4", "space_group": "Pnma", "property": "point defect", "of": {"defect": "Mn on Ga's site"}, "method": {"name": "r²SCAN supercell at one k-point, searched from several starting structures in PBEsol, corrected for its size, and set against HSE06's band edges", "program": "VASP 6.6.1, with our DFT code for the band edges and the permittivity, and pydefect 0.10.1 for the correction", "known_error": "Twenty-nine levels of Ti to Cu, nearly all in tetrahedral semiconductors, were 0.2 eV from measured ones on average, but both in gaps of over 3.5 eV were 0.8 too high; formation energies were 0.5 eV off for Schottky and Frenkel pairs, nearly all in halides, and a like calculation of neutral oxygen vacancies was 0.8 eV off."}, "notes": ["Charges from +4 to 0 were calculated, in a supercell of 96 atoms whose images lie 11.5 Å apart. There, at one mean-value k-point, away from Γ, VASP relaxed 20 defect structures with PBEsol, and then, with r²SCAN, the best at each charge that the defect held. A relaxation stops, often at its first step in the second functional, once it is predicted to gain under 4 meV more in the first or 8 meV in the second, and that gain is counted. One that runs out of steps may have up to 50 meV left. The size correction (after Kumagai and Oba) uses a static permittivity of 6.0 to 8.2 by axis.", "Only the nearest neighbours are listed, so longer bonds may be left out.", "The remaining notes are on the crystal's structure and ground state.", "The gap in r²SCAN is typically 20 to 30% too narrow, by our tests."], "caution": "Some of these results are doubtful; see the notes after them.", "structure": {"cell": {"a": 8.944, "b": 5.511, "c": 7.213}, "sites": [["K", "4c", 0.1793, 0.25, 0.1651], ["Ga", "4c", 0.0668, 0.25, 0.6905], ["H", "4c", 0.1998, 0.25, 0.546], ["H", "4c", 0.4078, 0.25, 0.904], ["H", "8d", 0.0835, 0.0175, 0.8198]], "relaxed_in": "r²SCAN", "starting_structure": "a measured one, of the deuterated compound, from the Crystallography Open Database"}, "values": {"stable_charges": null, "transition_levels": null, "formation_energy_with_fermi_level_at_valence_band_top_eV": null, "formation_energy_with_fermi_level_in_mid_gap_eV": null}, "ground_state": {"method": "r²SCAN", "program": "our DFT code", "energy_above_hull_meV_per_atom": 0, "magnetic_order": "none"}, "notes_on_the_results": {"notes": ["The band edges are HSE06's, by our DFT code, 6.2 eV apart. Aligned by the mean electrostatic potential, HSE06's valence-band top lies 0.43 eV below r²SCAN's, and its conduction-band bottom 0.26 eV above r²SCAN's, whose gap is 5.54 eV with the supercell's settings. Unless it is said below, a deep level stays put while those edges move, so its depth changes by that edge's shift.", "The defect's levels aren't settled, since at a charge of +4 and +2 the whole cell rearranged.", "The study goes on without counting those runs of the defect, so none of the numbers below is settled. That leaves no calculated state at a charge of +4, though one there may be stable. It may lie far lower, so any formation energy below may be far too high, and any charge beyond those that were calculated is a guess. As the Fermi level rises through the gap, the defect's charge goes from +3 to +2, then +1, then 0. (+3/+2) lies 1.14 eV above the valence-band top and 5.10 eV below the conduction-band bottom. (+2/+1) lies 2.58 eV above the valence-band top and 3.66 eV below the conduction-band bottom. (+1/0) lies 2.87 eV above the valence-band top and 3.37 eV below the conduction-band bottom.", "At a charge of +3, with one unpaired electron and 91% of the atoms' spin on one Mn, it has 8 H at 1.60 to 1.66 Å, where Ga had 4 H at 1.59 Å, and lies 0.7 Å off the site, and 5 H atoms have moved 2.2 to 2.9 Å towards the defect's site. At a charge of +2, with four unpaired electrons and 94% of the atoms' spin on one Mn, it has 5 H at 1.60 to 1.86 Å, where Ga had 4 H at 1.59 Å (of which 1 H is now 2.45 Å away), and lies 0.7 Å off the site, and 2 H atoms have moved 2.3 to 3.0 Å off their sites, and two H have formed a bond of 0.80 Å. At a charge of +1, with one unpaired electron and 89% of the atoms' spin on one Mn, it has 7 H at 1.56 to 1.65 Å, where Ga had 4 H at 1.59 Å, and lies 0.6 Å off the site, and 4 H atoms have moved 2.3 to 2.8 Å towards the defect's site. At a charge of 0, with two unpaired electrons and 91% of the atoms' spin on one Mn, it has 6 H at 1.58 to 1.65 Å, where Ga had 4 H at 1.59 Å, and lies 0.7 Å off the site, and one H atom has moved 3.8 Å towards the defect's site.", "Formation energy, not settled: 1.40 eV with the Fermi level in mid-gap (−5.19 eV at the valence-band top and 1.40 eV at the conduction-band bottom), with chemical potentials, counted from the elements at 0 K, of −0.08 eV for Mn and −0.45 eV for Ga, in equilibrium with solid KGaH₂ (structure by analogy), solid Mn₃Ga from the Materials Project and solid K₂MnH₆ from Alexandria. By these energies the crystal can't form from H₂ at 1000 K and 1 bar (−0.71 eV for H), so the growth that needs the least of that gas is taken, whether or not it is the best. Where the energy is below zero, the defect would form until it had moved the Fermi level.", "At a charge of +1 the defect can capture an electron from the conduction-band bottom, which frees 3.37 eV. Its luminescence isn't settled, since its levels aren't, so these numbers are only for information. The atoms then rearrange, by 16.6 amu^½ Å in mass-weighted distance, and give 2.58 eV to phonons, so the emission peaks at 0.80 eV. Of that relaxation, 0.35 eV is the correction for the cell's size, mostly for the ions' polarisation beyond it. The motion and its forces are only those within the cell. An atom moves by 1.5 Å or more, so that distance is too long if a like site lies nearer. By the forces that set off that motion, the phonons' mean energy is 47 meV, and so the Huang–Rhys factor is 55. That makes the band 0.82 eV wide at half its height in the cold, and 0.96 eV at 300 K. The two states' parabolas cross 0.06 eV up, which is the classical barrier to capture without light. Any error in HSE06's gap passes into these energies.", "At a charge of +4, +3 and +2 at least one starting structure didn't settle, or rearranged the whole cell, and is left out. Where Mn has a partly filled d or f shell, its levels are less sure, since r²SCAN misplaces such a shell. No run was made at a negative charge, since the search stops where PBEsol shows no level of the defect's own for more electrons, so such a state isn't ruled out.", "These further numbers aren't settled. States at a charge of +4 and +2 aren't counted, since the whole cell rearranged. If they are counted, then by r²SCAN's own states, at +4, +3, +2, +1 and 0, (+4/+2) lies 1.57 eV above the valence-band top, and (+2/+1) lies 2.71 eV above the valence-band top.", "The remaining notes are on the crystal's structure and ground state.", "An estimate puts this formula's other structure higher. It rests on a stored DFT result in ABINIT's r²SCAN, shifted by a fit to the scale of our DFT code's r²SCAN. Only the shift depends on a structure that a learned potential relaxed."]}, "run_times": {"this_property": ["Our DFT code, r²SCAN single point (24 atoms, 36 k-points): 10 s on 4 vCPUs (AMD EPYC).", "Our DFT code, HSE06 single point with band energies (24 atoms, 16 k-points, bands at 5 k-points): 77 s on 16 vCPUs (AMD EPYC).", "Our DFT code, r²SCAN single point with band energies (24 atoms, 64 k-points, bands at 4 k-points): 13 s on 4 vCPUs (AMD EPYC).", "Our DFT code, r²SCAN DFPT Γ-point phonons, permittivity and Born charges with their ground state (24 atoms, 36 k-points, further k-points of its own for the field's response): 31 s on 16 vCPUs (AMD EPYC).", "pydefect, finite-size charge corrections, 28 runs: 2 to 3 s each on 4 vCPUs, summing to 69 s.", "Its runs, timed or not, include those on the perfect crystal, and any on an element, but not those behind its hull of competing phases."]}}